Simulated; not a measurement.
{"formula": "LaHCl2", "space_group": "R3m", "property": "relaxed structure and formation energy", "method": {"name": "r²SCAN+rVV10", "program": "dft", "known_error": "On layered crystals in our tests, it missed measured formation enthalpies by 0.08 eV per atom and volumes by 1.9% on average. Its competing phases and elements may have used any of our builds. Put on one zero, their energies agreed within 0.13 meV per atom in nine of ten, but about one magnetic run in fifty ended in another state."}, "notes": ["A learned potential took the relaxation's first steps, and DFT finished it. No distortion of lower symmetry was looked for, except any that an order of spins or orbitals brings, so the crystal may be unstable against one.", "The hull is built from a list of measured and predicted phases of these elements, in the same method. Most of those were relaxed by a learned potential and then loosely by DFT, which in a few left the potential's cell as it was.", "The formation energy leaves out zero-point energy, which matters with so much hydrogen.", "A label such as Cl1 counts that element's sites, in the structure's order.", "The formation energy is relative to double hcp La, H₂ molecules and Cl₂ molecules.", "The gap of a halide in r²SCAN+rVV10 is typically 25 to 35% too narrow, by our tests."], "values": {"formation_energy_eV_per_atom": -2.167, "energy_above_hull_meV_per_atom": 0, "cohesive_energy_eV_per_atom": 4.46, "band_gap_eV": 4.67, "gap_is_direct": false, "least_direct_gap_eV": 4.78, "density_g_per_cm3": 3.87, "volume_Å3_per_atom": 22.62, "magnetic_order": "none", "dimensions_of_bonding": 2, "is_polar": true, "nearest_neighbours_Å": {"La–H": 2.33, "La–Cl": 2.93}, "neighbours": {"La": "3 H at 2.33 Å and 6 Cl at 2.93 Å", "H": "3 La at 2.33 Å", "Cl1": "3 La at 2.93 Å", "Cl2": "3 La at 2.93 Å"}, "lowest_mixture_of_other_formulas": [{"formula": "LaCl3", "space_group": "P6_3/m", "share_of_atoms": 0.5, "formation_energy_eV_per_atom": -2.871, "structure_is_from": "the Materials Project"}, {"formula": "LaH2Cl", "space_group": "R-3m", "share_of_atoms": 0.5, "formation_energy_eV_per_atom": -1.45, "structure_is_by_analogy": true}], "energy_above_that_mixture_meV_per_atom": -7}, "structure": {"cell": {"a": 4.036, "c": 19.238}, "sites": [["La", "3a", 0, 0, 0], ["H", "3a", 0, 0, 0.3334], ["Cl", "3a", 0, 0, 0.5745], ["Cl", "3a", 0, 0, 0.759]], "relaxed_in": "r²SCAN+rVV10", "before_relaxation": {"source": "a calculated one from the Alexandria database", "space_group": "R3m", "cell": {"a": 4.057, "c": 20.975}, "sites": [["La", "3a", 0, 0, 0], ["H", "3a", 0, 0, 0.3334], ["Cl", "3a", 0, 0, 0.5821], ["Cl", "3a", 0, 0, 0.7512]]}}, "notes_on_the_results": {"notes": ["Through its 3 H and 6 Cl, La shares faces with 6 La.", "The strongest bonds, judged by their lengths, form layers, and the shortest contact between those is Cl–Cl at 3.69 Å.", "Another structure of this formula, one built by analogy with a form of LaHBr₂, in space group P6_3/mmc, is level with the crystal, and has nearly the same volume.", "No moments survive from a start with parallel spins.", "The band gap is indirect, from a point near k = (0, 0.21, 0.38) to a point near k = (0.32, 0.36, 0.54). The least direct gap lies at the zone-boundary point k = (0, 0, 1.5). Here k is in the reciprocal axes of the conventional cell."]}, "run_times": {"relaxation_and_ground_state": ["The learned potential PET-MAD, first guess at the structure, which DFT may not use (4 atoms): 12 s on 4 vCPUs (Intel Xeon).", "r²SCAN+rVV10 single point (4 atoms, 108 k-points, spin-polarised): 6 s on 4 vCPUs (Intel Xeon).", "r²SCAN+rVV10 relaxation, 3 runs (4 atoms): from 7 s (108 k-points, 2 steps) to 14 s (108 k-points, 7 steps) on 4 vCPUs (Intel Xeon), summing to 31 s.", "r²SCAN+rVV10 single point with band energies, 3 runs (4 atoms, 108 k-points): from 6 s (bands at 26 k-points) to 9 s (bands at 92 k-points) on 4 vCPUs (Intel Xeon), summing to 22 s.", "Together these used 4.7 vCPU-minutes."]}}